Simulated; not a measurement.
{"step": "Al(CH3CH(CH2)CH3)2* + RhCl3* → Al(CH3CH(CH2)CH3)2Cl* + RhCl2*", "abbreviations": {"CH3CH(CH2)CH3": "isobutyl, C4H9"}, "face": "RhAl(110)", "about": "Part of a network of reactions for the thermal atomic layer deposition of RhAl on itself. The slab was cut from the crystal at rev-vdW-DF2's lattice (a = 2.990 Å), and is 6.4 Å thick, with its lowest 50% of atoms held and Al and Rh outermost. In rev-vdW-DF2 it had the lowest surface energy of 8 endings of 5 low-index faces that aren't polar, each in its smallest cell, at chemical potentials midway between those of the film's equilibria with its two neighbouring solids. In rev-vdW-DF2's tests of this slab with Cl, CO and an adatom, a finer k-mesh than the energies' moved an energy of adsorption by up to 0.04 eV (2.3%), a wider cell (where the site was the same) by 0.009 eV (0.5%), and more held layers by 0.06 eV (3.7%), where the percentages are of those energies' mean size.", "method": "Plane-wave PAW DFT in our DFT code. rev-vdW-DF2 made the structures and vibrations, from starts that learned potentials proposed, and r²SCAN+rVV10, optB88-vdW and RPBE are single points on those structures. optB88-vdW is close kin to rev-vdW-DF2, so their agreement shows little, and RPBE has no dispersion, so it binds large fragments too weakly. A star marks what is adsorbed. Each fragment is alone in its cell on a clean face, where a film that grows is crowded and rough. Energies are electronic, with no zero-point energy unless they say so. The slab is Al56Rh56, with its lowest 56 atoms held, in a cell of 1.77 nm² by 25 Å, with a dipole correction. Its k-mesh is 2×2 shifted for structures and 2×2 shifted for energies, which are extrapolated from a Gaussian smearing of 0.2 eV. Each energy had a search for lower electronic states. rev-vdW-DF2's also tested for a magnet, and the other methods have spin only where it found one. Wavenumbers are with the slab held still, so by the reduced mass the stretch of a bond to one of its atoms is too low, by up to about half where that atom is much the lighter. Reactants and products are each at their lowest found, and apart, from runs that aren't among those timed here. For a metal complex that any cycle doses, a whole silane, H2, O2, O3 and N2O, that is only among the forms in which it lands from the gas. Atoms count as bonded within 1.22 times the sum of their covalent radii plus 0.1 Å, and hollows of different stacking aren't told apart.", "search": "The learned potential PET-MAD began 36 scans and 80 guesses with the bonds half made, and refined the lowest. Another learned potential climbed from 32 copies of the lowest tops. DFT tried 1 of the lowest paths, and a lower one may exist. Moves between sites and conformers are taken to be faster than the step. One calculator jumped between all these structures, which is the likely cause of any warning on its trajectory's energy.", "known_errors": ["Against 15 barriers of small molecules on Ru, Rh, Ir and NiAl, derived from measurements (three are those of functionals that match molecular beams, one of them RPBE), the mean absolute error was 0.41 eV (46% of the mean size) in rev-vdW-DF2, 0.50 (55%) in r²SCAN+rVV10, 0.35 (39%) in optB88-vdW and 0.16 (18%) in RPBE. On average rev-vdW-DF2 put the 7 from the gas 0.56 eV (77%) too low, the 5 splittings on the surface 0.29 eV (31%) too low and the 3 recombinations 0.28 eV (22%) too high. In rev-vdW-DF2, 29 differences between them of over 0.2 eV (0.87 on average) were 58% off, and 86% had the right sign. So rev-vdW-DF2 missed our pass mark (0.2 eV and 25%, with differences under 50% off and 85% right in sign). RPBE met it. Trends between faces are barely tested. No measured case had a halogen, a precursor or a large ligand, or was on Mo or a silicide.", "In all 26 whole reactions that were checked against tabulated enthalpies (of metal halides, carbonyls and RuO₄), all four methods put the way from the gaseous precursor to the film too far uphill, by a mean 1.6 to 1.9 eV a molecule (47% to 57% of the mean size). Their spread doesn't show this error, and how it's shared among the steps is unknown.", "A random 162 steps were searched again on PET-MAD alone, about three times as hard and from another seed. In rev-vdW-DF2 its top was over 0.1 eV lower (about 14% of a typical barrier) in 24, and that much higher in 11. Only 10 of the lower ones were converged saddles that lead to the products, and those were at most 0.5 eV lower.", "As a test of the program alone, VASP made r²SCAN+rVV10 single points on the same structures for 1099 steps of smaller fragments without spin. Its barriers differed from our DFT code's by a mean 0.004 eV (0.6% of their mean size), and by at most 0.03."], "outcome": "The top is a saddle that was converged on DFT's forces, with a negative curvature along its mode. DFT relaxations from its two sides gave the structures before and after it. Those could stop at 0.05 eV/Å, so either may be a shelf and no true minimum.", "top_above_the_reactants_eV": {"rev-vdW-DF2": 0.67, "r²SCAN+rVV10": 0.88, "optB88-vdW": 0.65, "RPBE": 0.31, "range": "0.57 eV, 91% of their mean size (0.23 eV without RPBE)"}, "rates": {"about": "By transition-state theory, at kT/h over the highest in free energy of the top and the two sides, with no tunnelling, diffusion or count of equivalent paths. Where two fragments meet, a constant is per site, and is to be multiplied by both coverages. The adsorbate's atoms vibrate harmonically on a rigid slab, with imaginary modes and those under 50 cm⁻¹ raised to that, which understates the entropy of what is loosely bound.", "°C": [200, 300, 400], "forward": {"rev-vdW-DF2_zero_point_change_to_the_top_eV": 0.06, "rev-vdW-DF2_prefactor_over_the_top_at_300_°C_per_s": "1.3e+13", "log10_rate_constant_per_s": {"rev-vdW-DF2": [5.3, 6.6, 7.6], "r²SCAN+rVV10": [3.0, 4.8, 6.0], "optB88-vdW": [5.5, 6.9, 7.8], "RPBE": [9.2, 9.9, 10.4], "range": [6.2, 5.1, 4.4], "range_without_RPBE": [2.5, 2.1, 1.8]}}, "backward": {"rev-vdW-DF2_zero_point_change_to_the_top_eV": 0.06, "rev-vdW-DF2_prefactor_over_the_top_at_300_°C_per_s": "4.3e+13", "log10_rate_constant_per_s": {"rev-vdW-DF2": [-3.6, -0.6, 1.6], "r²SCAN+rVV10": [-5.4, -2.1, 0.3], "optB88-vdW": [-3.3, -0.3, 1.8], "RPBE": [0.2, 2.6, 4.2], "range": [5.6, 4.7, 3.9], "range_without_RPBE": [2.1, 1.8, 1.5]}}}, "in_rev-vdW-DF2": {"apart": {"Al(CH3CH(CH2)CH3)2*": "Al to 1 Rh", "RhCl3*": "Rh to 2 Al and 1 Rh; Cl to 1 Rh; Cl to 1 Al and 1 Rh (×2)", "Al(CH3CH(CH2)CH3)2Cl*": "Al to 1 Al and 1 Rh; Cl to 1 Al and 1 Rh", "RhCl2*": "Rh to 2 Al and 2 Rh; Cl to 1 Rh (×2)"}, "along_the_path": {"before": {"eV_against_the_top_on_the_structures_mesh": -0.07, "parting_Rh28–Cl30_Å": 2.41, "forming_Al1–Cl30_Å": 3.43, "bonded": "Al to 2 Al and 2 Rh; Rh to 2 Al and 2 Rh; Cl to 2 Rh; Cl to 1 Al and 2 Rh"}, "top": {"eV_against_the_top_on_the_structures_mesh": 0.0, "parting_Rh28–Cl30_Å": 2.73, "forming_Al1–Cl30_Å": 3.38, "bonded": "Al to 2 Al and 2 Rh; Rh to 2 Al and 2 Rh; Cl to 1 Rh; Cl to 2 Rh"}, "after": {"eV_against_the_top_on_the_structures_mesh": -1.14, "parting_Rh28–Cl30_Å": 4.31, "forming_Al1–Cl30_Å": 2.31, "bonded": "Al to 1 Al and 1 Rh; Rh to 2 Al and 2 Rh; Cl to 1 Rh (×3)"}}, "at_the_top": {"bonds_to_the_slab_Å": {"Al1–Rh(s)": [2.55, 2.82], "Al1–Al(s)": [3.01, 3.05], "Rh28–Al(s)": [2.36, 2.46], "Rh28–Rh(s)": [2.77, 2.96], "Cl29–Rh(s)": [2.44], "Cl30–Rh(s)": [2.49, 2.56]}, "own_bonds_Å": {"Al1–C2": 2.0, "C2–C5": 1.54, "C5–C7": 1.53, "C5–C11": 1.53, "Al1–C15": 2.01, "C15–C18": 1.54, "C18–C20": 1.53, "C18–C24": 1.53, "Rh28–Cl29": 2.33, "Rh28–Cl30": 2.73, "Rh28–Cl31": 2.3}, "bader_charge_e": -1.14, "bader_charges_e": {"Al1": 2.0, "C2": -0.68, "C5": 0.09, "C7": 0.03, "C11": 0.02, "C15": -0.69, "C18": 0.08, "C20": 0.02, "C24": 0.02, "Rh28": -0.4, "Cl29": -0.4, "Cl30": -0.46, "Cl31": -0.46}, "work_function_eV": {"clean": 5.02, "with_it": 5.34}, "d_band_centre_of_the_bonded_atoms_when_clean_eV": -1.62, "largest_move_of_a_slab_atom_Å": 0.13, "wavenumbers_cm-1": "80i 23 29 35 41 49 54 61 64 73 83 93 95 112 118 125 130 139 157 180 191 218 226 235 239 267 268 274 318 321 339 366 371 408 416 558 570 610 650 808 812 895 899 929 930 939 942 980 993 1041 1046 1135 1140 1146 1151 1173 1183 1289 1291 1292 1301 1344 1344 1356 1363 1370 1376 1425 1426 1433 1435 1444 1446 1447 1451 2819 2826 2831 2864 2876 2908 2910 2920 2928 2931 2971 2982 2989 2990 2992 3004 3005 3012", "structure_Å": "Al1 0.00 0.00 2.12; C2 0.65 -1.57 3.18; H3 -0.35 -1.93 3.53; H4 1.02 -2.39 2.53; C5 1.59 -1.45 4.39; H6 1.31 -0.56 4.99; C7 1.47 -2.69 5.29; H8 2.15 -2.62 6.15; H9 1.74 -3.59 4.72; H10 0.45 -2.81 5.66; C11 3.04 -1.27 3.94; H12 3.73 -1.20 4.80; H13 3.36 -2.13 3.32; H14 3.18 -0.36 3.33; C15 -0.96 1.48 3.09; H16 -1.41 0.96 3.97; H17 -1.83 1.78 2.48; C18 -0.23 2.75 3.58; H19 0.38 3.15 2.74; C20 -1.24 3.85 3.94; H21 -0.72 4.77 4.25; H22 -1.88 4.09 3.08; H23 -1.89 3.53 4.77; C24 0.70 2.45 4.75; H25 0.13 2.09 5.61; H26 1.25 3.36 5.05; H27 1.45 1.69 4.49; Rh28 2.71 4.61 1.77; Cl29 1.64 6.61 2.30; Cl30 2.81 1.88 1.96; Cl31 3.96 4.39 3.69; Al(s) -0.99 1.88 -0.02; Al(s) 1.49 -1.60 -0.01; Rh(s) -0.94 -0.70 -0.14; Rh(s) 1.50 1.01 -0.05; Al(s) 4.04 5.36 -0.03; Al(s) 1.38 3.63 -0.05; Rh(s) 3.91 2.68 -0.13; Rh(s) 1.49 6.23 -0.10"}}, "notes": ["Whatever has over nine atoms other than H is in a wider cell than the rest. Each energy is taken against its own cell's clean slab."], "run_times": ["a search for a fragment's poses with the learned potential PET-MAD (139 atoms): 1,195 s on 16 vCPUs (AMD EPYC).", "a search for a step's saddles with the learned potential PET-MAD (143 atoms): 5,893 s on 16 vCPUs (Intel Xeon).", "rev-vdW-DF2 search for a saddle and its ends in our DFT code, with the learned potential PET-MAD choosing the steps, 2 runs (143 atoms): 439 to 3,882 s each on 16 vCPUs (AMD EPYC).", "rev-vdW-DF2 relaxation of a slab in our DFT code (112 atoms): 67 s on 16 vCPUs (AMD EPYC).", "rev-vdW-DF2 single point on a slab in our DFT code, with a search for lower electronic states, 3 runs (112 to 143 atoms): 44 to 496 s each on 16 vCPUs (AMD EPYC).", "r²SCAN+rVV10 single point on a slab in our DFT code, with a search for lower electronic states, 2 runs (112 to 143 atoms): 207 to 237 s each on 16 vCPUs (AMD EPYC).", "optB88-vdW single point on a slab in our DFT code, with a search for lower electronic states, 2 runs (112 to 143 atoms): 58 to 195 s each on 16 vCPUs (AMD EPYC, Intel Xeon).", "RPBE single point on a slab in our DFT code, with a search for lower electronic states, 2 runs (112 to 143 atoms): 45 to 50 s each on 16 vCPUs (AMD EPYC).", "searches for saddles and their ends with a learned potential, and not DFT (143 atoms): 29 s on one shared H100.", "rev-vdW-DF2 force constants of an adsorbate by finite differences in our DFT code, 6 runs (143 atoms): 899 to 1,933 s each on 16 vCPUs (AMD EPYC, Intel Xeon)."]}